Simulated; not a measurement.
{"formula": "Ni7AlGe2", "space_group": "I4/mmm", "property": "orbital make-up of the electronic states", "method": {"name": "r²SCAN, with Löwdin's projections of the states", "program": "our DFT code", "known_error": "In our tests on 61 crystals, our DFT code and VASP agreed within 0.05 eV on a centre and 1 point on a share nine times in ten, but another choice of orbitals often changes a share by 10 to 60% of itself, and typically moves a centre by 0.1 eV, or by 0.3 for an early metal's d and 0.7 for a metal's p."}, "notes": ["Our DFT code projects the states on free atoms' orbitals, made orthogonal by Löwdin's method, and our own script averages over energy, so counts and shares are approximate.", "A shell's centre is the mean energy of the middle 80% of its filled states, over all its element's atoms, and its marks are the means around their 10% and 90% points. Its count includes its share of the bonds, so a formally empty shell has one too.", "Energies are from the Fermi level, and states are counted down to −12 eV, or −17 for Al 3p, Ge 4s and Ge 4p. A shell may have gaps between its marks, so its centre is a mean and needn't be a level. Weight in a distant band can pull a mark far out, and the centre too.", "Densities of states are of both spins, and are converged to about 5%, except beside narrow peaks and in dips. Those at the Fermi level are averaged over about 0.1 eV, so beside a steep edge they take in its tail.", "The rest of the states lies in shells that aren't named, such as most elements' outer s, or in no orbital, as between the atoms. Most metals' empty p shells aren't projected on, so their neighbours' counts and shares take in part of that weight."], "values": {"filled_shells": {"Ni 3d": {"electrons_per_atom": 8.9, "centre_eV": -1.97, "lower_mark_eV": -3.7, "upper_mark_eV": -0.7}, "Al 3p": {"electrons_per_atom": 2.5, "centre_eV": -3.96, "lower_mark_eV": -6.8, "upper_mark_eV": -1.7}, "Ge 4s": {"electrons_per_atom": 1.5, "centre_eV": -9.85, "lower_mark_eV": -11.2, "upper_mark_eV": -5.0}, "Ge 4p": {"electrons_per_atom": 3.2, "centre_eV": -4.25, "lower_mark_eV": -6.1, "upper_mark_eV": -1.6}}, "states_at_the_fermi_level_per_eV_per_atom": 0.44, "mean_states_per_eV_per_atom_in_ranges_from_the_fermi_level": {"−1.5 to 0 eV": 1.7, "−0.3 to 0 eV": 0.59, "0 to 0.3 eV": 0.42, "0 to 1.5 eV": 0.42}, "shares_at_the_fermi_level_percent": {"Ni 3d": 71, "Ge 4p": 13, "Al 3p": 5, "Ge 4s": 2, "the rest": 10}, "states_at_the_fermi_level_per_eV_per_atom_of_its_element": {"Ni 3d": 0.44, "Al 3p": 0.2, "Ge 4s": 0.046, "Ge 4p": 0.28}}, "structure": {"cell": {"a": 3.685, "c": 18.05}, "sites": [["Ni", "2a", 0, 0, 0], ["Ni", "4d", 0, 0.5, 0.25], ["Ni", "8g", 0, 0.5, 0.0919], ["Al", "2b", 0, 0, 0.5], ["Ge", "4e", 0, 0, 0.1702]], "relaxed_in": "r²SCAN", "starting_structure": "a calculated one from the Alexandria database"}, "ground_state": {"method": "r²SCAN", "program": "our DFT code", "energy_above_hull_meV_per_atom": 87, "magnetic_order": "none"}, "notes_on_the_results": {"notes": ["Within 1.5 eV of the Fermi level the density of states, per eV and atom and averaged over about 0.1 eV, is highest (3.26) at −1.45 eV. It stays above half of that from −1.98 to −0.73 eV, which reaches beyond those 1.5 eV. Within 1.5 eV of the Fermi level it is lowest (0.36) at +1.25 eV."]}, "run_times": {"this_property": ["Our DFT code, r²SCAN single point with density of states (10 atoms, 10×10×10 k-mesh, 18×18×18 k-mesh for the density of states): 37 s on 16 vCPUs (AMD EPYC)."]}}